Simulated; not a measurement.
{"formula": "BaSrAl", "space_group": "I4mm", "property": "magnetic ground state among collinear orders", "method": {"name": "r²SCAN", "program": "dft", "known_error": "On metals with no moment on V to Ni or in an f shell in our tests, it told rightly whether a magnet has a net moment or is an antiferromagnet in 4 of 7, gave moments to 7 of 18 that have no magnetic order, and made weak magnets' moments several times too large. Its competing phases and elements may have used any of our builds. Put on one zero, their energies agreed within 0.13 meV per atom in nine of ten, but about one magnetic run in fifty ended in another state."}, "notes": ["The moments are spins alone, and a site's is that within a sphere whose radius is about 0.4 of its atom's shortest bond.", "The polarisation is averaged over about 0.1 eV."], "caution": "Some of these results are doubtful; see the notes after them.", "values": {"magnetic_order": "ferromagnetic", "kind_of_order_is_decided_in_this_method": false, "net_moment_μB_per_formula_unit": 0.32, "magnetisation_T": 0.03, "site_moments_μB": {"Ba": 0.05, "Al": -0.04}, "spin_polarisation_at_fermi_level_percent": 34, "list_of_orders": [{"order": "parallel spins", "energy_meV_per_magnetic_atom": 0}, {"order": "no moments", "energy_meV_per_magnetic_atom": 6.8}]}, "structure": {"cell": {"a": 4.112, "c": 15.002}, "sites": [["Ba", "2a", 0, 0, 0], ["Sr", "2a", 0, 0, 0.256], ["Al", "2a", 0, 0, 0.6383]], "relaxed_in": "r²SCAN", "starting_structure": "a calculated one from the Alexandria database"}, "ground_state": {"method": "r²SCAN", "program": "dft", "energy_above_hull_meV_per_atom": 78}, "notes_on_the_results": {"notes": ["By their coarse meshes of k-points, the list's energies can be several meV off.", "The magnetic order is undecided, since no order with opposed spins was tried. The values are for parallel spins. DFT often gives a metal weak moments that the real one lacks, so this one's may not be real.", "This is the lowest state found from two collinear starts. The list's distances and energies, per Ba or Al atom, are from rougher runs with fewer k-points, on the structure relaxed from parallel spins. With the two compared states relaxed and with the full k-points, the best other state lies 3.3 meV per Ba or Al atom higher. Most of the moment lies outside the spheres of the atoms that count as magnetic, so these energies aren't couplings between those atoms' spins."]}}